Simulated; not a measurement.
{"what": "Modifying a surface, as before an etch: O replaced by 2 Cl, on bare tetragonal SrTiO₃(001), TiO₂-ended", "coverage": "6 exchanges in the cell, which is 5.0 per nm², or 3/2 for each (1×1) cell of the unreconstructed face (a tetragonal cell, with twice the cubic one's area)", "series": "The coverage changes, through 1, 3, 6 and 9 in the cell.", "method": "Plane-wave PAW DFT in our DFT code, with a smooth cutoff centred on 570 eV, a Γ-centred 2×2 mesh, a dipole correction, and Gaussian smearing of 0.02 eV, extrapolated to zero. Slabs and gases were relaxed in r²SCAN+rVV10. RPBE, rev-vdW-DF2 and HSE06 are single points on the r²SCAN+rVV10 structures and lattice, and of those only rev-vdW-DF2 has dispersion. The cell keeps the untreated lattice, so a modified layer can be strained. Energies have no zero-point, thermal or spin–orbit terms, and none is a barrier. Each slab's energy had a search for lower electronic states, spin-polarised ones included (a lighter one in HSE06). Each gas is the lowest of a few shapes, in each functional's own lowest spin, which needn't be the measured ground state.", "starting_surface": "Sr₁₆Ti₂₄O₆₄, over 121.1 Å². The slab was cut from the bulk crystal, with 5 planes, of which the lowest 2 are held. Its back is bare and relaxed. This slab is the plain cut of the crystal's low-temperature form, and leaves out any reconstruction of the real face.", "search": "Basin hopping with short anneals, on the learned potentials PET-MAD-XS and PET-MAD-S (1.6), which have no spin, tried 15,331 structures, with the added atoms on the surface, in its bonds and beneath it. From the lowest, 400 more were tried on another learned potential. The lowest structures at a lower coverage (repeated at other sites) and with other added elements were also tried here, first on a learned potential. The surface's own atoms could move, but none was added or lost beyond the exchange, which fixes only the net composition. A structure didn't count if a molecule had come off, if two like added atoms had bonded, if one lay among the held atoms, or if it stood over 6 Å above the starting top. DFT calculated 20 of them and relaxed 18, with PET-MAD-S choosing the optimiser's steps. The lowest in this cell needn't be the real surface's form, nor one that it can reach.", "known_errors": "This surface's values haven't been checked against measurements. On elemental metals, r²SCAN+rVV10 overbound 14 measured adatoms by a mean 12% of their bonds (0.41 eV), and RPBE erred by 5%. Against nine measured enthalpies of reactions among main-group gases, the bare electronic energies were off by a mean 2% (0.16 eV) in r²SCAN+rVV10, 8% in RPBE, 5% in rev-vdW-DF2 and 2% in HSE06. Against four of tungsten's fluorides, which also lack spin–orbit coupling, r²SCAN+rVV10 overbound by a mean 7% (0.9 eV). Removal energies haven't been checked against measurements, and aren't etch rates. They can jump by several eV between coverages, with how well the hole heals. Of about 1,600 whose remaining atoms another calculation also reached, a fifth were over 10% lower with the rest in its lowest known form. RPBE's removal energies can be far below the others'. In one test each on Si, TiN and HfO₂, relaxing the slabs in RPBE at its own volume raised them by 1, 5 and 19% (up to 0.65 eV), which closed under a fifth of that difference. A second search, twice as hard and from another seed, ended over 0.05 eV a cell above or below the first in 3 of 78 plain overlayers, and in 33 of 76 rebuilt layers. Those 33 differed by a median 3% of the mean reaction energy (0.04 eV), and four by over 10%. On the same structures and one k-point, VASP differed from our DFT code by a mean 0.7% in both 173 reaction energies (0.01 eV) and 100 removal energies (0.03 eV). Lower structures can still have been missed. A rebuilt layer's shift of levels depends on the structure that its search ended in, which all the methods share. In 76 such layers a second search moved it by a mean 22% (0.24 eV) in r²SCAN+rVV10, and by up to 2 eV, with a change of sign. It moved 78 plain overlayers' shifts by a mean 4%, and seven of those by 0.05 to 0.5 eV.", "lowest_structure_in_r²SCAN+rVV10": "Back bonds broken in the cell, besides those of the atoms that were exchanged: 7. Added atoms that lie beneath a neighbour: 3. Atoms other than H, N, O, S and halogens that lie over 1.2 Å from the starting places that they best match: 2 Sr (up to 4.2 Å; 2 lifted by over 1.5 Å, and at most 4.2) and 2 Ti (up to 3.1 Å; 2 lifted by over 1.5 Å, and at most 1.5). New bonds among the surface's own atoms: 2 Ti–O.", "reaction_energies_eV (negative is downhill)": [{"reaction": "O(surface) + 2 HCl(g) → 2 Cl(surface) + H₂O(g)", "mean_from_the_starting_surface": {"r²SCAN+rVV10": -1.55, "RPBE": -1.06, "rev-vdW-DF2": -1.38, "HSE06": -1.42}, "methods_on_its_sign": "they agree", "mean_from_3_to_6_in_the_cell": {"r²SCAN+rVV10": -1.19, "RPBE": -0.86, "rev-vdW-DF2": -1.05, "HSE06": -1.13}}, {"reaction": "O(surface) + Cl₂(g) → 2 Cl(surface) + 1/2 O₂(g)", "mean_from_the_starting_surface": {"r²SCAN+rVV10": -0.98, "RPBE": -0.51, "rev-vdW-DF2": -0.68, "HSE06": -0.76}, "methods_on_its_sign": "they agree"}], "taking_off_an_atom": {"about": "The energy to take one atom of the surface into the gas, alone or with ligands from within 5 Å. PET-MAD-S ranked up to 12 unlike atoms that have enough within that reach, mostly with only their own and the nearest others, and DFT relaxed what the easiest of those left behind. That had no further search, so each value is an upper bound on its reaction's energy in this cell. A lone atom was taken from a modified site. Bonds and moves are net changes, since a like atom can drop into the hole. Only these products were tried.", "from_this_surface": [{"leaves_as": "SrCl₂(g)", "its_unpaired_electrons_in_r²SCAN+rVV10": 0, "energy_eV": {"r²SCAN+rVV10": 5.42, "RPBE": 3.12, "rev-vdW-DF2": 4.95, "HSE06": 4.37}, "methods_on_the_sign": "they agree", "bonds_cut": {"Sr–O": 2, "Sr–Cl": 3, "Ti–Cl": 2}, "net_bonds_gained_by_the_rest": {"Ti–Cl": -1}, "its_ligands": "It had 2 of its 2 ligands already.", "atoms_tried": 2, "largest_move_of_the_rest_Å": 0.7}, {"leaves_as": "TiCl₄(g)", "its_unpaired_electrons_in_r²SCAN+rVV10": 0, "energy_eV": {"r²SCAN+rVV10": 3.4, "RPBE": 0.21, "rev-vdW-DF2": 2.81, "HSE06": 1.87}, "methods_on_the_sign": "they agree", "bonds_cut": {"Ti–O": 5, "Sr–Cl": 2, "Ti–Cl": 6}, "net_bonds_gained_by_the_rest": {"Sr–O": 1, "Sr–Cl": -1, "Ti–O": 2}, "its_ligands": "It had 1 of its 4 ligands, and took 3 from other atoms.", "atoms_tried": 8, "largest_move_of_the_rest_Å": 2.5}]}, "the_modified_layer": {"about": "All in r²SCAN+rVV10, as means over each group. For the surface's own atoms, two numbers are the values before and after the modification. Bonds are judged by distance. A back bond joins two of the starting surface's atoms, other than H and terminal groups, and counts as broken once it's 25% longer or another atom has gone into it. ICOHP (more negative for a stronger covalent bond, and not a bond energy) and the bond order ICOBI come from our DFT code's own, still provisional projection, and compare only between bonds of the same elements. Bader's charges are left out where their basins are in doubt. Löwdin's depend on the projection, and show only trends.", "added_atoms": [{"atoms": "4 Cl, bonded to 2 Sr and 1 Ti", "height_over_those_Å": 1.24, "Bader_charge_e": -0.72, "Löwdin_charge_e": -0.52, "Cl–Ti": {"length_Å": 2.439, "range_Å": [2.4, 2.47], "ICOHP_eV": -2.88, "ICOBI": 0.49}, "Cl–Sr": {"length_Å": 2.95, "range_Å": [2.84, 3.2], "ICOHP_eV": -0.85, "ICOBI": 0.11}}, {"atoms": "3 Cl, bonded to 1 Sr and 1 Ti, with at least one of those over 0.6 Å above it", "height_over_those_Å": -0.45, "Bader_charge_e": -0.71, "Löwdin_charge_e": -0.5, "Cl–Sr": {"length_Å": 2.895, "range_Å": [2.84, 2.99], "ICOHP_eV": -0.9, "ICOBI": 0.12}, "Cl–Ti": {"length_Å": 2.408, "range_Å": [2.35, 2.48], "ICOHP_eV": -3.09, "ICOBI": 0.55}}, {"atoms": "2 Cl, bonded to 2 Ti", "height_over_those_Å": 1.6, "Bader_charge_e": -0.63, "Löwdin_charge_e": -0.35, "Cl–Ti": {"length_Å": 2.506, "range_Å": [2.4, 2.63], "ICOHP_eV": -2.55, "ICOBI": 0.45}}, {"atoms": "2 Cl, bonded to 1 Sr and 2 Ti", "height_over_those_Å": 1.5, "Bader_charge_e": -0.71, "Löwdin_charge_e": -0.49, "Cl–Sr": {"length_Å": 2.988, "ICOHP_eV": -0.73, "ICOBI": 0.11}, "Cl–Ti": {"length_Å": 2.685, "range_Å": [2.53, 2.87], "ICOHP_eV": -1.71, "ICOBI": 0.29}}, {"atoms": "1 Cl, bonded to 1 Sr and 1 Ti", "height_over_those_Å": 1.18, "Bader_charge_e": -0.69, "Löwdin_charge_e": -0.48, "Cl–Sr": {"length_Å": 2.942, "ICOHP_eV": -0.94, "ICOBI": 0.13}, "Cl–Ti": {"length_Å": 2.375, "ICOHP_eV": -3.42, "ICOBI": 0.63}}], "lowest_and_highest_added_atom_over_the_starting_top_Å": [-1.6, 3.41], "mean_distance_to_the_nearest_like_added_atom_Å": {"Cl": 3.25}, "the_surface's_atoms": [{"atoms": "4 Sr, bonded to 1 Cl of the added atoms", "rise_Å": -0.19, "Bader_charge_e": [1.62, 1.62], "change_of_Löwdin_charge_e": -0.01, "back_bonds_an_atom": {"before": 8.0, "kept": 6.2, "broken": 0.2, "lost_in_the_exchange": 1.5, "new": {"O": 2.5}}, "kept_back_bonds": {"to": "O", "length_Å": [2.695, 2.774], "ICOHP_eV": [-0.58, -0.49], "ICOBI": [0.065, 0.055]}}, {"atoms": "2 lifted Sr, bonded to 5 Cl of the added atoms", "rise_Å": 4.15, "Bader_charge_e": [1.62, 1.65], "change_of_Löwdin_charge_e": -0.03, "back_bonds_an_atom": {"before": 8.0, "kept": 2.0, "broken": 3.0, "lost_in_the_exchange": 3.0}, "kept_back_bonds": {"to": "O", "length_Å": [2.656, 2.558], "ICOHP_eV": [-0.65, -0.68], "ICOBI": [0.075, 0.078]}}, {"atoms": "6 Ti, bonded to 1 Cl of the added atoms", "rise_Å": 0.02, "Bader_charge_e": [2.3, 2.31], "change_of_Löwdin_charge_e": -0.02, "back_bonds_an_atom": {"before": 5.3, "kept": 5.0, "lost_in_the_exchange": 0.3}, "kept_back_bonds": {"to": "O", "length_Å": [1.938, 1.929], "ICOHP_eV": [-4.76, -4.68], "ICOBI": [0.74, 0.695]}}, {"atoms": "2 Ti, bonded to 2 Cl of the added atoms", "rise_Å": 0.1, "Bader_charge_e": [2.29, 2.21], "change_of_Löwdin_charge_e": -0.1, "back_bonds_an_atom": {"before": 5.0, "kept": 3.0, "lost_in_the_exchange": 2.0}, "kept_back_bonds": {"to": "O", "length_Å": [1.921, 1.835], "ICOHP_eV": [-4.88, -5.89], "ICOBI": [0.783, 0.97]}}, {"atoms": "2 lifted Ti, bonded to 3 Cl of the added atoms", "rise_Å": 1.55, "Bader_charge_e": [2.29, 2.21], "change_of_Löwdin_charge_e": -0.09, "back_bonds_an_atom": {"before": 5.0, "kept": 2.0, "lost_in_the_exchange": 3.0, "new": {"O": 1.0}}, "kept_back_bonds": {"to": "O", "length_Å": [1.944, 1.807], "ICOHP_eV": [-4.74, -6.26], "ICOBI": [0.759, 1.076]}}], "broken_back_bonds_in_the_cell": 7}, "levels_eV": {"about": "The edges are the highest filled and lowest empty levels on the mesh, from the vacuum over the top face. The whole slab's are often states of its untreated back, so the upper half's take only levels with a third or more of their weight above about the starting slab's middle, and can jump by 1 eV or more as a level crosses that share. They are a thin slab's, which may be surface states, and aren't the bulk's ionisation energy or electron affinity.", "edges": {"r²SCAN+rVV10": {"before": {"whole_slab": [-5.5, -3.78], "upper_half": [-5.5, -3.78]}, "after": {"whole_slab": [-6.39, -4.74], "upper_half": [-7.14, -4.74]}}, "HSE06": {"before": {"whole_slab": [-6.16, -3.3], "upper_half": [-6.16, -3.3]}, "after": {"whole_slab": [-7.08, -4.29], "upper_half": [-7.8, -4.29]}}}, "rise_of_the_vacuum_level_over_the_held_atoms'_potential": {"r²SCAN+rVV10": 0.88, "RPBE": 0.96, "rev-vdW-DF2": 0.79, "HSE06": 0.92}}, "other_structures": {"others_that_r²SCAN+rVV10_relaxed_to_within_0.01_to_0.2_eV_a_cell": 5, "some_with_other_sites_or_bonds (which needn't be the next lowest)": [{"r²SCAN+rVV10_energy_above_this_one_eV_a_cell": 0.14, "added_atoms": "3 Cl bonded to 1 Sr and 1 Ti, with at least one of those over 0.6 Å above it; 2 Cl bonded to 1 Sr and 1 Ti; 2 Cl bonded to 2 Sr and 1 Ti; 2 Cl bonded to 2 Ti; 1 Cl bonded to 1 Sr and 2 Ti; 1 Cl bonded to 1 Ti; 1 Cl bonded to 2 Sr. Broken bonds of the surface's own: 9. New ones: 2."}]}, "structure": {"about": "Relaxed in r²SCAN+rVV10, in Cartesian Å, and without its 40 deepest atoms.", "cell": [[11.005, 0.0, 0.0], [0.0, 11.005, 0.0], [0.0, 0.0, 27.0]], "added": ["Cl 0.09 9.81 13.20", "Cl 5.56 9.80 13.18", "Cl 7.99 7.65 12.54", "Cl 2.47 7.65 12.52", "Cl 2.56 2.49 12.15", "Cl 5.29 5.98 12.13", "Cl 10.76 5.93 12.09", "Cl 6.68 1.66 11.02", "Cl 9.95 1.68 10.96", "Cl 3.15 0.74 9.48", "Cl 10.93 11.00 8.27", "Cl 5.98 10.97 8.19"], "others": ["Sr 8.48 10.55 12.11", "Sr 2.99 10.58 12.09", "Ti 0.40 8.34 11.24", "Ti 5.92 8.32 11.24", "O 7.11 9.42 10.49", "O 1.59 9.41 10.49", "O 9.86 8.97 10.47", "O 4.38 8.90 10.44", "Ti 2.76 3.02 9.85", "O 1.04 7.12 9.84", "O 6.55 7.12 9.81", "O 4.32 3.86 9.80", "O 1.39 4.19 9.79", "Ti 5.44 5.44 9.78", "Ti 2.83 8.00 9.76", "O 7.00 4.32 9.75", "Ti 10.91 5.44 9.75", "Ti 8.22 2.98 9.74", "Ti 8.34 8.06 9.72", "O 3.82 6.48 9.59", "O 9.69 4.06 9.52", "O 9.39 6.60 9.51", "O 8.13 2.59 7.98", "O 2.73 8.27 7.94", "O 8.22 8.34 7.92", "O 5.53 5.48 7.88", "O 2.68 2.93 7.86", "O 0.15 5.54 7.85", "Sr 5.44 2.73 7.79", "Sr 0.01 2.78 7.75", "Sr 5.46 8.21 7.75", "Sr 10.99 8.20 7.75", "Sr 8.20 5.47 7.67", "Sr 2.71 5.48 7.63", "O 9.62 4.14 6.01", "Ti 2.69 2.64 5.96", "O 9.66 6.90 5.94", "O 4.16 6.91 5.94", "O 6.87 4.09 5.93", "O 6.92 6.87 5.92", "Ti 2.69 8.32 5.92", "Ti 8.19 8.33 5.91", "Ti 8.19 2.60 5.91", "O 4.20 1.42 5.91", "O 4.13 4.16 5.90", "Ti 10.96 5.47 5.90", "Ti 5.46 5.46 5.89", "O 1.42 6.90 5.89", "O 4.16 9.63 5.88", "Ti 10.94 10.97 5.85", "Ti 5.44 10.97 5.85", "O 1.36 1.39 5.85", "O 1.33 9.60 5.84", "O 9.69 1.44 5.84", "O 1.35 4.12 5.83", "O 9.66 9.62 5.83", "O 6.83 9.56 5.76", "O 6.88 1.38 5.74"]}, "beyond_DFT": {"method": "The RPA is exact exchange and the random-phase approximation's correlation on PBEsol's orbitals, in our DFT code, as single points without spin on the r²SCAN+rVV10 structures, and rSE adds renormalised single excitations. The slabs have one shifted k-point, or 2×2 where that needed a large correction, and 10 Å or more of vacuum, and the response a cutoff of 200 eV, with our DFT code's own corrections for the mesh and that cutoff. A 2×2 mesh moved three such energies by at most 2%, and six with large corrections by 1 to 22% (about 0.02 eV at most). 400 eV moved three on Si(100) by about 1%. These values haven't been checked against measurements.", "k_mesh": "1×1", "reaction": "O(surface) + 2 HCl(g) → 2 Cl(surface) + H₂O(g)", "mean_from_the_starting_surface_eV": {"RPA": -1.39, "RPA+rSE": -1.28}, "doubts": ["rSE may overbind on a metal with an empty d shell: against 13 measured adsorptions on TiO₂ it did so by a mean 29% (0.23 eV), where the plain RPA erred by 8%."]}, "run_times": ["r²SCAN+rVV10 relaxation of the starting surface in our DFT code, with other functionals' single points (104 atoms): 1,175 s on 16 vCPUs (Intel Xeon).", "r²SCAN+rVV10 relaxations of a gas in our DFT code, with other functionals' single points, 6 runs (2 to 5 atoms): 93 to 800 s each on 8 vCPUs (AMD EPYC).", "relaxations with the treatment undone, on the learned potential PET-MAD-S (1.6): 247 s on 16 vCPUs (AMD EPYC 9755).", "HSE06 single points in our DFT code, from r²SCAN+rVV10's states, 2 runs (104 to 110 atoms): 51 to 111 s each on one H100.", "basin hopping on the learned potentials PET-MAD-XS and PET-MAD-S (1.6), 2 runs (110 atoms): 2,346 to 3,179 s each on 16 vCPUs (AMD EPYC, Intel Xeon).", "random changes to structures, with no calculation, 2 runs: 7 to 9 s each on 4 vCPUs (AMD EPYC).", "relaxations with a learned potential, and not DFT, 5 runs (110 atoms): 3 to 29 s each on one shared H100.", "r²SCAN+rVV10 relaxations of a coverage's candidates in our DFT code, with other functionals' single points (110 atoms): 3,734 s on 16 vCPUs (Intel Xeon 6975P-C).", "r²SCAN+rVV10 relaxations of the surfaces that products leave behind, in our DFT code, with other functionals' single points (107 atoms): 1,697 s on 16 vCPUs (Intel Xeon 6975P-C).", "the RPA on PBEsol's orbitals, in our DFT code, 4 runs (2 to 110 atoms): 12 to 67 s each on one H100."]}